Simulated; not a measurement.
{"formula": "Li4Fe3Cr3Nb2O16", "space_group": "Cm", "property": "electric field gradients and quadrupole couplings", "method": {"name": "r²SCAN+U (U = 2.5 eV on Fe and 1 eV on Cr)", "program": "dft", "known_error": "In our tests on 74 crystals, none a known magnet or with a U, 83 quadrupole couplings lay typically 10% from the measured ones, but small ones can be far off, and in four salts with nearly degenerate d orbitals Fe's Mössbauer splittings were mostly 1.6 to 3 times too large."}, "notes": ["The gradients are for atoms at rest. Vzz is the tensor's principal value of largest size. A coupling is the size of eQVzz/h, for the isotope's tabulated quadrupole moment Q (Stone, IAEA, INDC(NDS)-0833, 2021). A site's number counts its element's sites in the structure's order.", "The gradients are those of the magnetic state, whose order, uneven filling of the orbitals or slight distortion can give a site a gradient or an asymmetry that the structure's symmetry forbids. Where it makes a site's atoms differ, the largest is given. An NQR line leaves out the hyperfine field of that order, which would split it.", "The remaining notes are on the crystal's structure and ground state.", "In our tests on oxides, the gap in r²SCAN with a U missed measured ones by 0.5 eV on average, and was about as often too wide as too narrow.", "r²SCAN+U can choose the wrong magnetic order, or give one to a crystal that really has none."], "caution": "Some of these results are doubtful; see the notes after them.", "values": {"sites": {"Li1": {"Vzz_1e21_V_per_m2": -0.13, "asymmetry": 0.04, "isotope": "7Li", "quadrupole_coupling_size_MHz": 0.126, "highest_NQR_line_MHz": 0.063}, "Li2": {"Vzz_1e21_V_per_m2": -0.137, "asymmetry": 0.01, "isotope": "7Li", "quadrupole_coupling_size_MHz": 0.132, "highest_NQR_line_MHz": 0.066}, "Li3": {"Vzz_1e21_V_per_m2": -0.015, "asymmetry": 0.63, "isotope": "7Li", "quadrupole_coupling_size_MHz": 0.014, "highest_NQR_line_MHz": 0.007}, "Li4": {"Vzz_1e21_V_per_m2": 0.008, "asymmetry": 0.86, "isotope": "7Li", "quadrupole_coupling_size_MHz": 0.0075, "highest_NQR_line_MHz": 0.0042}, "Fe1": {"Vzz_1e21_V_per_m2": -7.56, "asymmetry": 0.24}, "Fe2": {"Vzz_1e21_V_per_m2": -6.59, "asymmetry": 0.39}, "Cr1": {"Vzz_1e21_V_per_m2": -4.19, "asymmetry": 0.18, "isotope": "53Cr", "quadrupole_coupling_size_MHz": 15.2, "highest_NQR_line_MHz": 7.64}, "Cr2": {"Vzz_1e21_V_per_m2": -4.66, "asymmetry": 0.24, "isotope": "53Cr", "quadrupole_coupling_size_MHz": 16.9, "highest_NQR_line_MHz": 8.53}, "Nb1": {"Vzz_1e21_V_per_m2": -1.23, "asymmetry": 0.28, "Vzz_axis": "at 52° to its shortest bond (to O)", "isotope": "93Nb", "quadrupole_coupling_size_MHz": 9.5, "highest_NQR_line_MHz": 1.57}, "Nb2": {"Vzz_1e21_V_per_m2": 1.88, "asymmetry": 0.44, "Vzz_axis": "at 57° to its shortest bond (to O)", "isotope": "93Nb", "quadrupole_coupling_size_MHz": 14.6, "highest_NQR_line_MHz": 2.39}, "O1": {"Vzz_1e21_V_per_m2": -3.35, "asymmetry": 0.11, "isotope": "17O", "quadrupole_coupling_size_MHz": 2.07, "highest_NQR_line_MHz": 0.621}, "O2": {"Vzz_1e21_V_per_m2": -1.58, "asymmetry": 0.65, "isotope": "17O", "quadrupole_coupling_size_MHz": 0.978, "highest_NQR_line_MHz": 0.274}, "O3": {"Vzz_1e21_V_per_m2": -1.67, "asymmetry": 0.07, "isotope": "17O", "quadrupole_coupling_size_MHz": 1.03, "highest_NQR_line_MHz": 0.309}, "O4": {"Vzz_1e21_V_per_m2": -2.39, "asymmetry": 0.56, "isotope": "17O", "quadrupole_coupling_size_MHz": 1.48, "highest_NQR_line_MHz": 0.421}, "O5": {"Vzz_1e21_V_per_m2": -1.94, "asymmetry": 0.31, "isotope": "17O", "quadrupole_coupling_size_MHz": 1.2, "highest_NQR_line_MHz": 0.354}, "O6": {"Vzz_1e21_V_per_m2": -3.0, "asymmetry": 0.24, "isotope": "17O", "quadrupole_coupling_size_MHz": 1.86, "highest_NQR_line_MHz": 0.551}, "O7": {"Vzz_1e21_V_per_m2": -3.17, "asymmetry": 0.2, "isotope": "17O", "quadrupole_coupling_size_MHz": 1.96, "highest_NQR_line_MHz": 0.583}, "O8": {"Vzz_1e21_V_per_m2": -2.7, "asymmetry": 0.35, "isotope": "17O", "quadrupole_coupling_size_MHz": 1.67, "highest_NQR_line_MHz": 0.49}, "O9": {"Vzz_1e21_V_per_m2": -2.92, "asymmetry": 0.35, "isotope": "17O", "quadrupole_coupling_size_MHz": 1.81, "highest_NQR_line_MHz": 0.53}, "O10": {"Vzz_1e21_V_per_m2": -2.1, "asymmetry": 0.84, "isotope": "17O", "quadrupole_coupling_size_MHz": 1.3, "highest_NQR_line_MHz": 0.353}, "O11": {"Vzz_1e21_V_per_m2": -2.07, "asymmetry": 0.84, "isotope": "17O", "quadrupole_coupling_size_MHz": 1.28, "highest_NQR_line_MHz": 0.348}, "O12": {"Vzz_1e21_V_per_m2": -2.97, "asymmetry": 0.31, "isotope": "17O", "quadrupole_coupling_size_MHz": 1.84, "highest_NQR_line_MHz": 0.541}}}, "structure": {"cell": {"a": 10.197, "b": 5.904, "c": 9.576, "beta": 90.71}, "sites": [["Li", "2a", 0, 0, 0], ["Li", "2a", 0.0006, 0, 0.4996], ["Li", "2a", 0.3316, 0, 0.4103], ["Li", "2a", 0.6645, 0, 0.9131], ["Fe", "2a", 0.8276, 0, 0.229], ["Fe", "4b", 0.4126, 0.2439, 0.7264], ["Cr", "2a", 0.1711, 0, 0.7235], ["Cr", "4b", 0.0861, 0.2549, 0.2234], ["Nb", "2a", 0.3327, 0, 0.0038], ["Nb", "2a", 0.6636, 0, 0.5018], ["O", "2a", 0.1666, 0, 0.1049], ["O", "2a", 0.3328, 0, 0.6146], ["O", "2a", 0.4802, 0, 0.8549], ["O", "2a", 0.5197, 0, 0.3463], ["O", "2a", 0.6663, 0, 0.1166], ["O", "2a", 0.8317, 0, 0.5972], ["O", "2a", 1.0011, 0, 0.314], ["O", "2a", 1.0018, 0, 0.8138], ["O", "4b", 0.0853, 0.249, 0.6016], ["O", "4b", 0.2378, 0.2755, 0.3524], ["O", "4b", 0.2558, 0.2195, 0.8517], ["O", "4b", 0.4181, 0.2472, 0.1]], "relaxed_in": "r²SCAN+U (U = 2.5 eV on Fe and 1 eV on Cr)", "starting_structure": "a calculated one from the Materials Project"}, "ground_state": {"method": "r²SCAN+U", "program": "dft", "energy_above_hull_meV_per_atom": 28, "magnetic_order": "ferrimagnetic", "kind_of_order_is_decided_in_this_method": false}, "notes_on_the_results": {"notes": ["By Löwdin's projections, Nb1's d orbitals hold 2.99 electrons, and dxy + dx²−y² − (dxz + dyz)/2 − dz² is 0.00, with z along the axis of Vzz; Nb2's d orbitals hold 2.99 electrons, and dxy + dx²−y² − (dxz + dyz)/2 − dz² is +0.01, with z along the axis of Vzz. These counts move charge from anions to cations, so they compare only between sites with like neighbours, and to about 0.03 electron. A positive imbalance makes Vzz more positive, but uneven p orbitals, which aren't counted, often outweigh it.", "Where the asymmetry is near 1, Vzz's sign and axis say little.", "The remaining notes are on the crystal's structure and ground state.", "The magnetic order is undecided, since the lowest states are too close to rank with confidence.", "The gap depends on the order: in r²SCAN+U and on the same k-points, another state, with opposed spins and no net moment, has a gap that is 0.39 eV wider."]}, "run_times": {"this_property": ["r²SCAN+U single point with electric field gradients (28 atoms, 128 k-points, spin-polarised): 48 s on 16 vCPUs (AMD EPYC).", "r²SCAN+U single point (28 atoms, 128 k-points, spin-polarised): 2.7 min on 16 vCPUs (Intel Xeon).", "Together these used 57 vCPU-minutes."]}}